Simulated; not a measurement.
{"formula": "Sc8GaSn2", "space_group": "C2/m", "property": "magnetic ground state among collinear orders", "method": {"name": "r²SCAN", "program": "dft", "known_error": "On metals with no moment on V to Ni or in an f shell in our tests, it told rightly whether a magnet has a net moment or is an antiferromagnet in 4 of 7, gave moments to 7 of 18 that have no magnetic order, and made weak magnets' moments several times too large. Its competing phases and elements may have used any of our builds. Put on one zero, their energies agreed within 0.13 meV per atom in nine of ten, but about one magnetic run in fifty ended in another state."}, "notes": ["The moments are spins alone, and a site's is that within a sphere whose radius is about 0.4 of its atom's shortest bond.", "A label such as Sc1 counts that element's sites, in the structure's order.", "The values with spin–orbit coupling rest on a further run, with no atom moved and the spins started along c. All the others leave it out.", "The polarisation is averaged over about 0.1 eV."], "caution": "Some of these results are doubtful; see the notes after them.", "values": {"magnetic_order": "ferromagnetic", "kind_of_order_is_decided_in_this_method": false, "net_moment_μB_per_formula_unit": 1.98, "magnetisation_T": 0.09, "site_moments_μB": {"Sc1": 0.13, "Sc2": 0.15, "Sc3": 0.21, "Sc4": 0.11, "Sn": -0.03}, "spin_polarisation_at_fermi_level_percent": 40, "with_spin_orbit": {"sizes_of_spin_moments_μB": {"Sc": {"from": 0.1, "to": 0.21}}, "net_spin_moment_μB_per_formula_unit": 1.86}, "without_it_on_the_same_k_points": {"sizes_of_spin_moments_μB": {"Sc": {"from": 0.1, "to": 0.21}}, "net_spin_moment_μB_per_formula_unit": 1.86}, "list_of_orders": [{"order": "parallel spins", "energy_meV_per_magnetic_atom": 0}, {"order": "spins opposed in none of the Sc3–Sc3 pairs at 3.21 Å and half at 4.75 Å", "energy_meV_per_magnetic_atom": 0.3}, {"order": "spins opposed in none of the Sc3–Sc3 pairs at 3.21 Å, all of the Sc1–Sc2 pairs at 3.22 Å, none of the Sc1–Sc1 pairs at 3.36 Å and none of the Sc3–Sc3 pairs at 4.75 Å", "energy_meV_per_magnetic_atom": 0.5}]}, "structure": {"cell": {"a": 18.086, "b": 4.751, "c": 6.188, "beta": 106.07}, "sites": [["Sc", "4i", 0.089, 0, 0.4668], ["Sc", "4i", 0.1518, 0, 0.0069], ["Sc", "4i", 0.2792, 0, 0.6775], ["Sc", "4i", 0.4817, 0, 0.2243], ["Ga", "2a", 0, 0, 0], ["Sn", "4i", 0.3227, 0, 0.2503]], "relaxed_in": "r²SCAN", "starting_structure": "a calculated one from the Alexandria database"}, "ground_state": {"method": "r²SCAN", "program": "dft", "energy_above_hull_meV_per_atom": 115}, "notes_on_the_results": {"notes": ["By their coarse meshes of k-points, the list's energies can be several meV off.", "The magnetic order is undecided, since the lowest states are too close to rank with confidence. One of them has a net moment of 0.7 μB per formula unit, and the values are for another. DFT often gives a metal weak moments that the real one lacks, so this one's may not be real.", "No state is clearly lower than this one, of those found from 14 collinear starts. The list's distances and energies, per Sc, are from rougher runs with fewer k-points, on the structure relaxed from parallel spins. With the two compared states relaxed and with the full k-points, the best other state lies 0.1 meV per Sc lower. That is so slight that parallel spins are shown by convention. The list leaves out further states, from +1.5 up. One rougher run, whose opposed spins are slight within the atomic spheres, ended 1.6 meV per Sc above parallel spins, and isn't counted among the other states."]}}